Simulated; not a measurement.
{"series": "Exchange of hydroxide, oxide or water for C₃H₄O₄, to give M(V) with 2 × malonate, at a net charge of −1", "what_changes": "the element M", "about": "These values are gathered from the members' own records, and the series may have further members that aren't given here. A pair of members is compared in the methods that have both. The methods disagree on it if two put it in opposite orders, each by more than any stated margin, and it's otherwise too close to tell if one is within that margin. Signs are counted likewise. A percentage is null where the mean size is within the margin. Agreement between methods doesn't show that they're right.", "quantities": [{"quantity": "log₁₀ K of exchange, with 12 outer waters", "methods_and_checks": ["Single points in def2-TZVPD and SMD water, with any CCSD(T) in a local approximation (DLPNO) and near its basis limit, on B3LYP-D4's structures and vibrations of the lowest forms that a learned potential proposed, at 25 °C. Any CCSD(T) has ωB97M-V's outer waters. All methods share their arrangements, which scatter by about 6 kJ/mol a solute, so small differences between members may be chance. We found too few measured constants of this sort to check it. As a rough guide, this is the check of our binding constants. Against 553 binding constants that were measured, or follow from measured constants, ωB97M-V's values with 12 outer waters were 2.5 powers of ten off on average (50% of their mean size), with a mean error of +1.8."], "members": [{"member": "As", "note": "[As(C₃H₂O₄)(OH)₄]⁻ + C₃H₄O₄ ⇌ [As(C₃H₃O₄)₂(OH)₄]⁻.", "ωB97M-V": -0.3, "PBE0-D3(BJ)": -3.6, "r²SCAN-D4": -1.5}, {"member": "Ta", "note": "[TaO(C₃H₂O₄)(OH)₂(H₂O)]⁻ + C₃H₄O₄ ⇌ [Ta(C₃H₂O₄)(C₃H₃O₄)(OH)₃]⁻ + H₂O.", "ωB97M-V": 2.7, "PBE0-D3(BJ)": 2.7, "r²SCAN-D4": 2.1}], "agreement": {"margin": 0.5, "all methods": {"on_each_member's_sign": {"agree": 1, "disagree": 0, "too_close_to_tell": 1}, "on_each_pair's_order": {"agree": 1, "disagree": 0}}, "PBE0-D3(BJ) against ωB97M-V": {"on_each_member's_sign": {"agree": 1, "disagree": 0, "too_close_to_tell": 1}, "on_each_pair's_order": {"agree": 1, "disagree": 0}, "mean_difference": -1.65, "mean_absolute_difference_as_percent_of_the_mean_size": 110.0, "mean_absolute_difference_in_changes_between_members_as_percent_of_their_mean_size": 110.0}, "r²SCAN-D4 against ωB97M-V": {"on_each_member's_sign": {"agree": 1, "disagree": 0, "too_close_to_tell": 1}, "on_each_pair's_order": {"agree": 1, "disagree": 0}, "mean_difference": -0.9, "mean_absolute_difference_as_percent_of_the_mean_size": 60.0, "mean_absolute_difference_in_changes_between_members_as_percent_of_their_mean_size": 20.0}}}, {"quantity": "log₁₀ K of exchange, with no outer waters", "methods_and_checks": ["Single points in def2-TZVPD and SMD water, with any CCSD(T) in a local approximation (DLPNO) and near its basis limit, on B3LYP-D4's structures and vibrations of the lowest forms that a learned potential proposed, at 25 °C. Each species' form was chosen by ωB97M-V, allowing for outer waters, and so needn't be its lowest without them, or in another method. We found too few measured constants of this sort to check it. As a rough guide, this is the check of our binding constants. Against 553 binding constants that were measured, or follow from measured constants, ωB97M-V's values with no outer waters were 9.3 powers of ten off on average (185% of their mean size), with a mean error of +9.3."], "members": [{"member": "As", "note": "[As(C₃H₂O₄)(OH)₄]⁻ + C₃H₄O₄ ⇌ [As(C₃H₃O₄)₂(OH)₄]⁻.", "ωB97M-V": -3.1, "PBE0-D3(BJ)": -4.0, "r²SCAN-D4": -2.3, "LC-ωPBE-D3(BJ)": -4.2}, {"member": "Ta", "note": "[TaO(C₃H₂O₄)(OH)₂(H₂O)]⁻ + C₃H₄O₄ ⇌ [Ta(C₃H₂O₄)(C₃H₃O₄)(OH)₃]⁻ + H₂O.", "ωB97M-V": 3.7, "PBE0-D3(BJ)": 5.0, "r²SCAN-D4": 5.3, "LC-ωPBE-D3(BJ)": 4.7}], "agreement": {"margin": 0.5, "all methods": {"on_each_member's_sign": {"agree": 2, "disagree": 0}, "on_each_pair's_order": {"agree": 1, "disagree": 0}}, "PBE0-D3(BJ) against ωB97M-V": {"on_each_member's_sign": {"agree": 2, "disagree": 0}, "on_each_pair's_order": {"agree": 1, "disagree": 0}, "mean_difference": 0.2, "mean_absolute_difference_as_percent_of_the_mean_size": 32.4, "mean_absolute_difference_in_changes_between_members_as_percent_of_their_mean_size": 32.4}, "r²SCAN-D4 against ωB97M-V": {"on_each_member's_sign": {"agree": 2, "disagree": 0}, "on_each_pair's_order": {"agree": 1, "disagree": 0}, "mean_difference": 1.2, "mean_absolute_difference_as_percent_of_the_mean_size": 35.3, "mean_absolute_difference_in_changes_between_members_as_percent_of_their_mean_size": 11.8}, "LC-ωPBE-D3(BJ) against ωB97M-V": {"on_each_member's_sign": {"agree": 2, "disagree": 0}, "on_each_pair's_order": {"agree": 1, "disagree": 0}, "mean_difference": -0.05, "mean_absolute_difference_as_percent_of_the_mean_size": 30.9, "mean_absolute_difference_in_changes_between_members_as_percent_of_their_mean_size": 30.9}}}, {"quantity": "the product's shortest bond from the centre to that ligand, in Å", "methods_and_checks": ["B3LYP-D4 in C-PCM water, with no outer waters. Each species' form was chosen by ωB97M-V, allowing for outer waters, and so needn't be its lowest without them, or in another method."], "members": [{"member": "As", "note": "In [As(C₃H₃O₄)₂(OH)₄]⁻.", "B3LYP-D4": 2.011}, {"member": "Ta", "note": "In [Ta(C₃H₂O₄)(C₃H₃O₄)(OH)₃]⁻.", "B3LYP-D4": 2.048}]}]}